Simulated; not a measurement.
{"material": "amorphous SiO₂/largely crystalline HfO₂ with an oxide layer of 50% Pr and 50% W", "family": "dipole layers between amorphous silica and largely crystalline hafnia", "design": {"dopant": "Pr", "codopant": "W", "share": 50}, "added_cations_1e14_per_cm2": {"Pr": 3.63, "W": 3.63}, "method": "Learned potentials made this structure. NEP89 quenched the two films, and PET-MAD relaxed them, and then, with every mass set to 25 u, melted the middle of the stack at 5000 K, held it at 3200 K for 4.5 ps, cooled it to 1400 K in 9 ps and then to 100 K, and relaxed it. r²SCAN in our DFT code at 500 eV (PAW, Γ point, dipole correction) then relaxed it for up to 12 steps, towards 0.12 eV/Å. Atoms tagged 0 stayed where the potentials put them, and those tagged 2 moved as one body. The undoped stacks' and crystalline oxides' values were calculated beforehand in our DFT code, with the same PAW files. A threshold shift is the vacuum step of a blank, which is the same stack with a layer of HfO₂, less this stack's. The learned potential is poor for open 4f shells, so it melted La in place of Pr, and only the DFT relaxation tells the two apart. There Pr is trivalent, with its 4f electrons held in the core, so their levels are left out of the gap.", "check_against_measurements": "This method missed its check: for six elements, differences between mean shifts were 0.32 V off, where 0.25 was allowed and predicting no change gives 0.44. That supports a large change's direction, and not its size. The other quantities are unchecked. No measured shift was compared for Pr. No measured shift was compared for W.", "limits": "There is no silicon channel, gate metal or fixed charge, and the layer was put at the interface by hand. The potentials have no explicit long-range electrostatics. PET-MAD's energies favour large dipoles more than r²SCAN's do, so it probably exaggerates differences between layers. The slab's free faces can set its gap. The melt's height is fixed by an assumed volume for each oxide, which the added thickness mostly repeats.", "note": "This is one small glass. Its step scatters from glass to glass by 0.6 to 1.2 V, depending on the layer, so only the mean of many is a prediction. A state's shares are as our DFT code divides it among the atoms, and another division would give other shares.", "caution": "Some of these results are doubtful; see the notes after them.", "zero_of_the_shifts": "The blank only adds HfO₂ to HfO₂, which should shift nothing, yet its vacuum step lies 0.26 ± 0.05 V from that of the stack with no layer, for an unknown cause. So the zero of these shifts is unsure by about that much, and those from the blank were mostly more negative than the measured ones.", "threshold_shift_of_all_cells_V": {"mean": -0.408, "standard_error": 0.081, "cells": 127, "mean_from_the_stack_with_no_layer": -0.145}, "r2SCAN": {"vacuum_step_hafnia_less_silica_eV": -0.237, "slab_gap_eV": 1.978, "highest_filled_state_shares": {"Si": 0.0, "O": 0.95, "Hf": 0.05, "Pr": 0.0, "W": 0.0}, "lowest_empty_state_shares": {"Si": 0.01, "O": 0.37, "Hf": 0.01, "Pr": 0.0, "W": 0.6}, "threshold_shift_V": -0.384, "largest_force_left_eV_per_angstrom": 0.082, "dopants": {"Pr": {"effective_coordination_number": 5.07, "oxygen_bond_angstrom": 2.384, "share_of_its_oxygens_on_Si": 0.4, "share_of_its_oxygens_on_Hf": 0.55}, "W": {"effective_coordination_number": 4.68, "oxygen_bond_angstrom": 1.84, "share_of_its_oxygens_on_Si": 0.44, "share_of_its_oxygens_on_Hf": 0.22}}, "Si_O_Si_bridges": 40, "oxygens_on_one_Si": 16, "O_O_bonds": 0}, "structure_from_the_learned_potentials": {"cell_angstrom": [10.5, 10.5, 30.0], "elements": "Si O O Si Si O O O O Si O O O Si O Si O Si O O O O Si O Si Si Si Si O O Si O O O Si Si Si Si O O O O Si O O O Si O O O O O O O O Si O O O O O O O O O Si O Si O Si O Si O O O Hf O O Hf O Hf Hf Hf O O Hf Hf O Hf O O O Hf O Hf O O O O O Hf Hf O O Hf O Hf O O O O O O Hf Hf O O Hf O O O O O Hf O Hf O O O Hf O Hf O O O Hf Hf O O Hf O O O O O O Pr W O O O O O O Pr O O W W O O W O Pr O O O Pr O O", "tags": "01111010111010101101110001110011001101001000010100111111110111100010000121221121212121122221121111212221221111211112212212112222221221121211212111111111111111111111111111", "positions_angstrom": [[6.169, 8.598, 8.383], [6.834, 5.99, 18.556], [9.95, 3.134, 9.689], [9.337, 10.091, 10.994], [7.82, 4.184, 12.996], [3.147, 6.063, 6.623], [2.323, 4.972, 10.762], [7.966, 6.501, 5.88], [5.491, 8.067, 9.771], [7.029, 9.27, 13.02], [2.912, 2.104, 16.082], [3.481, 0.656, 8.043], [6.296, 3.735, 12.875], [1.668, 5.991, 7.314], [8.036, 8.502, 14.133], [1.436, 3.488, 6.014], [10.48, 0.116, 12.017], [1.244, 3.07, 12.997], [7.749, 8.847, 8.574], [8.872, 5.01, 16.073], [2.123, 2.433, 11.747], [1.485, 7.464, 11.134], [9.06, 3.06, 6.36], [9.16, 4.525, 7.004], [2.323, 1.757, 8.231], [9.839, 4.205, 10.877], [5.123, 4.694, 12.317], [1.373, 6.174, 10.237], [2.502, 4.258, 5.001], [5.231, 5.897, 5.223], [8.674, 7.762, 9.347], [8.348, 4.162, 11.477], [0.892, 1.212, 8.752], [1.892, 6.64, 8.793], [6.24, 7.21, 10.926], [8.242, 3.512, 15.781], [6.396, 6.218, 6.367], [2.205, 8.093, 12.404], [6.425, 4.864, 7.304], [9.197, 1.808, 7.393], [0.654, 5.914, 18.586], [5.918, 7.503, 7.223], [6.14, 3.351, 6.728], [2.119, 2.193, 6.678], [5.834, 2.175, 7.797], [2.897, 2.897, 9.246], [3.899, 4.96, 5.651], [2.581, 0.32, 13.995], [10.445, 3.09, 5.42], [4.702, 3.563, 5.978], [2.574, 6.797, 13.331], [2.241, 3.829, 14.037], [10.35, 5.62, 10.287], [0.204, 4.025, 12.248], [5.521, 5.8, 11.217], [2.895, 3.481, 10.727], [4.303, 3.549, 11.504], [9.063, 0.695, 9.838], [7.493, 2.953, 5.845], [4.594, 5.416, 13.647], [7.746, 6.925, 10.397], [9.689, 8.677, 10.241], [1.981, 6.589, 15.931], [9.209, 6.753, 8.211], [0.376, 6.528, 6.393], [5.028, 0.92, 8.462], [7.992, 9.94, 11.9], [9.854, 1.72, 8.876], [5.696, 10.062, 7.962], [9.309, 6.097, 6.763], [1.32, 4.409, 7.374], [2.559, 3.587, 15.654], [7.374, 10.049, 23.181], [5.854, 8.817, 21.207], [2.12, 2.313, 24.947], [5.624, 3.685, 23.471], [4.314, 7.785, 15.298], [5.77, 8.531, 17.522], [3.876, 6.268, 24.574], [3.832, 8.488, 19.383], [2.123, 3.683, 23.474], [5.581, 9.696, 19.405], [9.123, 8.935, 23.474], [0.449, 0.576, 19.394], [5.626, 5.123, 24.998], [9.233, 9.949, 19.698], [0.232, 7.228, 20.86], [7.372, 7.523, 22.99], [0.376, 6.27, 24.574], [0.371, 7.522, 22.99], [9.123, 7.564, 24.947], [5.64, 6.2, 21.004], [2.193, 9.871, 19.754], [5.625, 10.373, 24.997], [1.986, 4.611, 19.551], [5.675, 0.625, 17.494], [9.162, 0.926, 21.074], [9.073, 8.669, 21.385], [2.12, 7.563, 24.949], [8.892, 0.15, 17.818], [2.123, 8.934, 23.475], [7.375, 6.27, 24.573], [3.868, 7.522, 22.991], [2.392, 10.293, 17.705], [0.374, 1.02, 24.572], [0.373, 10.048, 23.184], [0.351, 2.099, 20.864], [2.092, 3.478, 21.335], [2.157, 8.595, 21.368], [3.733, 4.705, 15.981], [0.37, 2.272, 22.988], [2.079, 0.92, 21.146], [0.593, 3.137, 19.15], [7.44, 1.507, 17.699], [7.368, 7.162, 20.976], [9.123, 10.373, 24.997], [3.867, 2.272, 22.988], [7.55, 2.27, 20.884], [0.375, 4.799, 23.184], [2.124, 10.372, 24.998], [5.604, 2.995, 21.241], [5.621, 2.315, 24.943], [3.699, 5.678, 19.16], [3.805, 7.042, 20.768], [2.126, 5.122, 24.999], [3.874, 1.021, 24.572], [9.121, 2.315, 24.943], [3.874, 4.798, 23.184], [5.621, 7.564, 24.945], [9.124, 3.686, 23.472], [9.064, 2.373, 16.547], [7.374, 1.021, 24.57], [3.873, 10.048, 23.184], [7.139, 0.514, 19.719], [3.431, 3.09, 19.116], [5.623, 8.936, 23.473], [3.726, 2.151, 20.886], [7.369, 2.274, 22.987], [9.143, 3.401, 21.364], [0.27, 5.804, 16.708], [9.125, 5.123, 24.997], [9.06, 6.177, 20.727], [7.374, 4.8, 23.182], [0.366, 8.629, 19.451], [4.193, 0.458, 19.933], [8.463, 3.302, 14.16], [4.376, 0.594, 12.094], [0.825, 0.041, 13.772], [8.911, 7.471, 16.798], [3.368, 9.086, 12.02], [5.991, 10.298, 13.64], [5.094, 1.013, 10.075], [0.476, 1.942, 13.816], [0.084, 10.296, 15.314], [3.967, 10.364, 16.198], [7.911, 5.754, 13.529], [1.042, 8.742, 13.341], [3.456, 6.357, 14.873], [8.426, 6.88, 14.894], [10.176, 6.761, 14.779], [6.25, 8.035, 12.313], [7.167, 7.412, 17.608], [7.716, 8.374, 19.174], [0.634, 1.496, 17.293], [6.78, 6.685, 15.882], [7.287, 3.007, 19.004], [1.175, 4.022, 16.43], [5.251, 4.168, 18.227], [1.933, 6.071, 20.98], [6.75, 3.221, 16.346]]}, "structure_after_r2SCAN": {"cell_angstrom": [10.5, 10.5, 30.0], "elements": "Si O O Si Si O O O O Si O O O Si O Si O Si O O O O Si O Si Si Si Si O O Si O O O Si Si Si Si O O O O Si O O O Si O O O O O O O O Si O O O O O O O O O Si O Si O Si O Si O O O Hf O O Hf O Hf Hf Hf O O Hf Hf O Hf O O O Hf O Hf O O O O O Hf Hf O O Hf O Hf O O O O O O Hf Hf O O Hf O O O O O Hf O Hf O O O Hf O Hf O O O Hf Hf O O Hf O O O O O O Pr W O O O O O O Pr O O W W O O W O Pr O O O Pr O O", "tags": "01111010111010101101110001110011001101001000010100111111110111100010000121221121212121122221121111212221221111211112212212112222221221121211212111111111111111111111111111", "positions_angstrom": [[6.169, 8.598, 8.383], [6.898, 5.906, 18.431], [9.977, 3.141, 9.664], [9.342, 10.081, 10.98], [7.884, 4.153, 12.988], [3.147, 6.063, 6.623], [2.381, 4.971, 10.751], [7.966, 6.501, 5.88], [5.511, 8.028, 9.761], [7.057, 9.22, 12.982], [3.006, 2.05, 16.048], [3.481, 0.656, 8.043], [6.367, 3.682, 12.834], [1.668, 5.991, 7.314], [8.122, 8.491, 14.052], [1.436, 3.488, 6.014], [10.459, 0.086, 12.034], [1.304, 3.059, 12.983], [7.749, 8.847, 8.574], [8.964, 4.98, 16.023], [2.171, 2.414, 11.724], [1.533, 7.461, 11.138], [9.06, 3.06, 6.36], [9.16, 4.525, 7.004], [2.323, 1.757, 8.231], [9.887, 4.199, 10.868], [5.198, 4.654, 12.297], [1.412, 6.17, 10.248], [2.502, 4.258, 5.001], [5.231, 5.897, 5.223], [8.692, 7.775, 9.343], [8.404, 4.139, 11.466], [0.892, 1.212, 8.752], [1.892, 6.64, 8.793], [6.269, 7.178, 10.919], [8.33, 3.479, 15.767], [6.396, 6.218, 6.367], [2.293, 8.094, 12.384], [6.425, 4.864, 7.304], [9.197, 1.808, 7.393], [0.746, 5.826, 18.534], [5.918, 7.503, 7.223], [6.14, 3.351, 6.728], [2.119, 2.193, 6.678], [5.834, 2.175, 7.797], [2.909, 2.91, 9.224], [3.899, 4.96, 5.651], [2.657, 0.327, 13.961], [10.445, 3.09, 5.42], [4.702, 3.563, 5.978], [2.717, 6.8, 13.286], [2.32, 3.802, 14.016], [10.391, 5.618, 10.287], [0.271, 4.019, 12.23], [5.578, 5.746, 11.176], [2.941, 3.474, 10.714], [4.345, 3.521, 11.498], [9.067, 0.704, 9.839], [7.493, 2.953, 5.845], [4.698, 5.368, 13.639], [7.786, 6.935, 10.404], [9.732, 8.689, 10.198], [2.067, 6.524, 15.879], [9.209, 6.753, 8.211], [0.376, 6.528, 6.393], [5.028, 0.92, 8.462], [7.957, 9.886, 11.808], [9.854, 1.72, 8.876], [5.696, 10.062, 7.962], [9.309, 6.097, 6.763], [1.32, 4.409, 7.374], [2.652, 3.537, 15.636], [7.465, 9.906, 23.15], [5.942, 8.704, 21.168], [2.211, 2.171, 24.916], [5.715, 3.542, 23.441], [4.372, 7.772, 15.292], [5.832, 8.466, 17.477], [3.967, 6.126, 24.544], [3.922, 8.405, 19.346], [2.214, 3.541, 23.443], [5.663, 9.597, 19.387], [9.214, 8.793, 23.443], [0.541, 0.484, 19.378], [5.717, 4.981, 24.967], [9.33, 9.857, 19.659], [0.326, 7.136, 20.833], [7.463, 7.381, 22.959], [0.467, 6.128, 24.544], [0.462, 7.38, 22.959], [9.214, 7.422, 24.916], [5.741, 6.101, 20.928], [2.283, 9.783, 19.724], [5.716, 10.231, 24.966], [2.094, 4.526, 19.517], [5.773, 0.574, 17.398], [9.247, 0.818, 21.039], [9.16, 8.56, 21.339], [2.212, 7.421, 24.918], [8.999, 0.099, 17.787], [2.214, 8.792, 23.445], [7.466, 6.127, 24.543], [3.959, 7.38, 22.96], [2.471, 10.227, 17.68], [0.465, 0.878, 24.541], [0.464, 9.905, 23.153], [0.442, 2.0, 20.834], [2.184, 3.376, 21.297], [2.25, 8.486, 21.326], [3.828, 4.653, 15.96], [0.461, 2.129, 22.957], [2.184, 0.822, 21.106], [0.703, 3.045, 19.114], [7.529, 1.441, 17.663], [7.47, 7.054, 20.947], [9.214, 10.231, 24.967], [3.958, 2.129, 22.957], [7.633, 2.164, 20.858], [0.466, 4.657, 23.154], [2.215, 10.23, 24.967], [5.693, 2.897, 21.236], [5.712, 2.172, 24.912], [3.78, 5.617, 19.109], [3.899, 6.952, 20.729], [2.217, 4.979, 24.968], [3.965, 0.878, 24.542], [9.212, 2.172, 24.912], [3.965, 4.656, 23.153], [5.712, 7.422, 24.915], [9.215, 3.543, 23.441], [9.158, 2.341, 16.529], [7.465, 0.879, 24.54], [3.964, 9.905, 23.153], [7.224, 0.423, 19.664], [3.541, 3.012, 19.089], [5.714, 8.793, 23.442], [3.825, 2.065, 20.856], [7.46, 2.132, 22.956], [9.23, 3.283, 21.32], [0.358, 5.744, 16.674], [9.216, 4.981, 24.967], [9.16, 6.079, 20.674], [7.466, 4.658, 23.151], [0.462, 8.536, 19.411], [4.312, 0.381, 19.904], [8.525, 3.257, 14.141], [4.422, 0.606, 12.129], [0.888, 0.032, 13.76], [8.99, 7.464, 16.729], [3.43, 9.104, 11.969], [6.027, 10.264, 13.604], [5.086, 1.027, 10.064], [0.538, 1.925, 13.793], [0.188, 10.294, 15.318], [4.045, 10.309, 16.157], [7.984, 5.723, 13.498], [1.149, 8.742, 13.338], [3.549, 6.326, 14.848], [8.525, 6.872, 14.844], [10.272, 6.722, 14.721], [6.254, 7.975, 12.32], [7.242, 7.367, 17.549], [7.813, 8.278, 19.115], [0.727, 1.435, 17.299], [6.862, 6.69, 15.794], [7.318, 2.922, 18.986], [1.267, 3.957, 16.411], [5.353, 4.096, 18.189], [2.025, 5.971, 20.946], [6.835, 3.2, 16.325]]}, "notes_on_the_results": {"known_limit": "Where our DFT code holds a lanthanide's 4f shell in the core, it uses pslibrary's PAW files with an added f projector. That projector was set by agreement with VASP, so a repeat in VASP isn't wholly independent. "}, "run_times": ["melt and quench of 2 cells with the learned potential PET-MAD, 64 runs (170 atoms): 2,576 to 5,684 s each on 4 vCPUs (AMD EPYC, Intel Xeon).", "r²SCAN relaxation in our DFT code, 128 runs (170 atoms): 158 to 1,750 s each on 16 vCPUs (AMD EPYC, Intel Xeon).", "HSE06 single point in our DFT code, 4 runs (170 atoms): 580 to 999 s each on 16 vCPUs (AMD EPYC, Intel Xeon)."]}